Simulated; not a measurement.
{"formula": "TiS2", "space_group": "R-3m", "property": "a calculation that gave no result", "of": {"calculation": "a core-hole calculation", "settings": {"element": "Ti", "functional": "hse06"}}, "method": {"name": "a core-hole calculation in HSE06, for the crystal as relaxed in r²SCAN+rVV10", "program": "dft"}, "caution": "The crystal's structure or ground state is in some doubt; see the notes after the results.", "structure": {"cell": {"a": 3.41, "c": 18.91}, "sites": [["Ti", "3a", 0, 0, 0], ["S", "6c", 0, 0, 0.4076]], "relaxed_in": "r²SCAN+rVV10", "starting_structure": "a calculated one from the Materials Project"}, "ground_state": {"method": "r²SCAN+rVV10", "program": "dft", "energy_above_hull_meV_per_atom": 27, "magnetic_order": "none"}, "notes_on_the_results": {"notes": ["The DFT code gave no binding energy, since with the hole the supercell's moments or occupations changed by more than it allows for a hole.", "The remaining notes are on the crystal's structure and ground state.", "The crystal's relaxation moved far from the starting structure.", "The crystal lies 27 meV per atom above another structure of this formula, one from the Materials Project in space group P-3m1.", "In r²SCAN+rVV10, a gap as narrow as this crystal's is often half the real one, or less."]}, "run_times": {"this_calculation": ["HSE06 single point (3 atoms, 128 k-points): 3 s on 16 vCPUs (AMD EPYC).", "r²SCAN DFPT permittivity and Born charges with their ground state (3 atoms, 500 k-points, 1,372-point k-mesh for the density and further k-points of its own for the field's response): 28 s on 4 vCPUs (AMD EPYC).", "pydefect, image-charge correction: 2 s on 4 vCPUs (Intel Xeon).", "HSE06 ΔSCF core-level binding energy from a ground state and a spin-polarised core-hole run, with its final state rejected (48 atoms, 2×2×2 k-mesh): 12 min on 32 vCPUs (AMD EPYC).", "Together these used 6.5 vCPU-hours."]}}